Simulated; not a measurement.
{"formula": "TiFeNiSn", "space_group": "F-43m", "property": "magnetic ground state among collinear orders", "method": {"name": "r²SCAN", "program": "dft", "known_error": "On metals of V to Ni other than oxides and halides in our tests, it told rightly whether a magnet has a net moment or is an antiferromagnet in 82 of 96, made strong magnets' net moments 14% too large on average, and gave moments to 13 of 22 that have no magnetic order. Its competing phases and elements may have used any of our builds. Put on one zero, their energies agreed within 0.13 meV per atom in nine of ten, but about one magnetic run in fifty ended in another state."}, "notes": ["The moments are spins alone, and a site's is that within a sphere whose radius is about 0.4 of its atom's shortest bond.", "The values with spin–orbit coupling rest on a further run, with no atom moved and the spins started along c. All the others leave it out.", "r²SCAN puts the magnetic metals Cr, Fe and Co too low in energy beside many of their compounds, so one that has been made can seem unstable, most of all where that element is among its competing phases.", "Plain r²SCAN's moments in the antiferromagnetic metals that we tested were about right where the measured ones are large, but 1 to 2 μB too high where those are about 2 μB or less. Plain r²SCAN also gives moments, small or large, to many metals that have no magnetic order."], "caution": "Some of these results are doubtful; see the notes after them.", "values": {"magnetic_order": "antiferromagnetic", "kind_of_order_is_decided_in_this_method": true, "net_moment_μB_per_formula_unit": 0.0, "site_moments_μB": {"Fe": [2.07, -2.07], "Ni": [0.1, -0.1]}, "with_spin_orbit": {"sizes_of_spin_moments_μB": {"Fe": 2.06}}, "without_it_on_the_same_k_points": {"sizes_of_spin_moments_μB": {"Fe": 2.06}}, "list_of_orders": [{"order": "the ground state's order (spins opposed in 2/3 of the Fe–Fe pairs at 4.31 Å and none at 6.10 Å)", "energy_meV_per_magnetic_atom": -12.7}, {"order": "spins opposed in 2/3 of the Fe–Fe pairs at 4.31 Å and 1/3 at 6.10 Å", "energy_meV_per_magnetic_atom": -1.0}, {"order": "parallel spins", "energy_meV_per_magnetic_atom": 0}, {"order": "spins opposed in half of the Fe–Fe pairs at 4.31 Å and all at 6.10 Å", "energy_meV_per_magnetic_atom": 37}]}, "structure": {"cell": {"a": 6.104}, "sites": [["Ti", "4a", 0, 0, 0], ["Fe", "4c", 0.25, 0.25, 0.25], ["Ni", "4d", 0.75, 0.75, 0.75], ["Sn", "4b", 0.5, 0.5, 0.5]], "relaxed_in": "r²SCAN", "starting_structure": "a calculated one from the Open Quantum Materials Database"}, "ground_state": {"method": "r²SCAN", "program": "dft", "energy_above_hull_meV_per_atom": 150}, "notes_on_the_results": {"notes": ["By their coarse meshes of k-points, the list's energies can be several meV off.", "Spins are opposed in 2/3 of the Fe–Fe pairs at 4.32 Å and in none at 6.10 Å. The spins form alternating (100) layers, 3.1 Å apart.", "This is the lowest state found from nine collinear starts. The list's distances and energies, per Fe, are from rougher runs with fewer k-points, on the structure relaxed from parallel spins. With the two compared states relaxed and with the full k-points, this state lies 15.5 meV per Fe below parallel spins. The list leaves out the state without moments, which lies at +631.", "In its magnetic order, a distortion strains the crystal by up to 0.3%, which is averaged out in the structure that is given."]}}